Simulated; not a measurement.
{"formula": "Sr2TiO4", "space_group": "I4/mmm", "property": "the electronic and static permittivities, Born charges and optical vibrations at Γ", "method": {"name": "the dielectric response, starting from the crystal as relaxed in PBE0", "program": "our DFT code", "run_in": "PBE0", "as_run": ["Our DFT code calculated the response to a field and the vibrations at Γ by perturbation theory in PBE0, for the relaxed crystal."], "by_quantity": ["birefringence: PBE0, of the electrons alone, at long wavelengths; in size", "refractive index: PBE0, of the electrons alone, at long wavelengths"], "in_general": "Perturbation theory gives the electronic permittivity and, except in most magnets, the Born charges. Where it can't take the ground state's functional, another stands in. Harmonic vibrations give the ions' part. Against measurements, r²SCAN's electronic permittivity was typically 5% off (HSE06's 2%), at worst 31% high or 66% low, and the top frequency 3%. Across 120 crystals, r²SCAN's static permittivity was typically 4% off below 20, and 21% above. Our DFT code gives the electrons' response and force constants. A repeat uses VASP. Our own scripts take slopes where runs give only forces or Berry phases, impose symmetry and sum rules, find the modes, and apply Gonze and Lee's formulas."}, "notes": ["Our DFT code calculated the response to a field and the vibrations at Γ by perturbation theory in PBE0, for the relaxed crystal."], "values": {"electronic_permittivity": 4.18, "static_permittivity": 66.5, "refractive_index": 2.044, "birefringence": 0.027, "lowest_optical_vibration_at_Γ_in_cm⁻¹": 116, "highest_vibration_at_Γ_without_the_longitudinal_shift_in_cm⁻¹": 577, "highest_vibration_at_Γ_with_the_longitudinal_shift_in_cm⁻¹": 730}, "structure": {"cell": {"a": 3.881, "c": 12.544}, "sites": [["Sr", "4e", 0, 0, 0.3546], ["Ti", "2a", 0, 0, 0], ["O", "4c", 0, 0.5, 0], ["O", "4e", 0, 0, 0.1573]], "relaxed_in": "PBE0", "starting_structure": "a measured one from the Crystallography Open Database"}, "notes_on_the_results": {"notes": ["Electronic permittivity ε∞, with the ions held: 4.21 in the plane of a and b and 4.10 along c, with a mean of 4.18. Well below the gap and above the vibrations, the mean gives a refractive index of 2.044, and the birefringence is 0.027, with the lower index for a field along c.", "Born charges in e, as means over directions: Sr +2.47, Ti +6.12 (principal values +5.18, +6.59 and +6.59), O1 −2.93 (principal values −5.28, −1.98 and −1.54), O2 −2.60 (principal values −3.71, −2.04 and −2.04).", "Static permittivity, with the ions free and the cell held: 90.3 in the plane of a and b and 19.1 along c, with a mean of 66.5. Of the 62.4 that the ions add to the mean, 49.8 comes from the vibration at 126 cm⁻¹ (kinetic energy 78% O and 18% Sr) and 6.10 from that at 185 cm⁻¹ (80% Ti and 19% Sr). The polar vibrations' mean frequency, weighted by what each adds and taken over inverse squares, is 136 cm⁻¹.", "Optical vibrations at Γ, without the longitudinal shift, in cm⁻¹: 116 (×2), 126* (×2), 185* (×2), 203, 212*, 245* (×2), 282 (×2), 316, 347*, 498*, 545* (×2), 577. Those marked * are infrared-active. The lowest one's kinetic energy is 99% Sr, and the highest one's 99% O. With the field that a long polar wave brings, the highest frequency in any direction is 730 cm⁻¹, and that vibration's kinetic energy is 81% O and 17% Ti."]}, "run_times": {"this_calculation": ["Our DFT code, PBE0 DFPT Γ-point phonons with their ground state (7 atoms, 147 k-points): 20 min on 16 vCPUs (Intel Xeon).", "Our DFT code, PBE0 single point (7 atoms, 75 k-points): 27 s on 16 vCPUs (Intel Xeon).", "Our DFT code, PBE0 DFPT permittivity and Born charges with their ground state (7 atoms, 75 k-points): 43 s on 16 vCPUs (AMD EPYC).", "Together these used 5.7 vCPU-hours."]}}